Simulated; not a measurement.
{"formula": "BaSrSi", "space_group": "Pnma", "property": "electronic permittivity and Born charges", "method": {"name": "HSE06 perturbation theory, with the ions held, on the structure from r²SCAN", "program": "dft", "known_error": "In our tests of HSE06 on 19 crystals without moments, the electronic permittivity was typically 2% from the measured one, and at worst 35% too low."}, "notes": ["The structure's stability wasn't tested in HSE06."], "caution": "Some of these results are doubtful; see the notes after them.", "structure": {"cell": {"a": 8.121, "b": 5.326, "c": 10.083}, "sites": [["Ba", "4c", 0.1496, 0.25, 0.0822], ["Sr", "4c", 0.0128, 0.25, 0.6653], ["Si", "4c", 0.2355, 0.25, 0.4001]], "relaxed_in": "r²SCAN", "starting_structure": "a calculated one from the Alexandria database"}, "values": {"electronic_permittivity": null, "refractive_index": null, "principal_refractive_indices": null, "birefringence": null, "reflectance_below_the_gap": null, "electronic_polarisability_Å3_per_formula_unit": null, "electronic_permittivity_tensor": null, "born_charges_e": null}, "ground_state": {"method": "r²SCAN", "program": "dft", "energy_above_hull_meV_per_atom": 62, "magnetic_order": "none"}, "notes_on_the_results": {"notes": ["Those differ slightly, which adds to the error of any difference between the runs, and can by itself fail a check.", "The numbers that follow are only as calculated, and are too unsure to count as results. The response to a field didn't converge with the k-points of our usual mesh, and no finer one was run.", "Electronic permittivity ε∞, with the ions held: 13.20 along a, 11.96 along b and 12.82 along c, with a mean of 12.66. Well below the gap and above the vibrations, the mean gives a refractive index of 3.558, and the birefringence is 0.175.", "Born charges in e, as means over directions: Ba +1.65 (principal values +1.46, +1.53 and +1.96), Sr +2.25 (principal values +2.04, +2.21 and +2.48), Si −3.90.", "Where the gap without exact exchange is narrow or closed, as it is here, HSE06's electronic permittivity can be far off.", "The remaining notes are on the crystal's structure and ground state.", "The crystal lies 62 meV per atom above another structure of this formula, one built by analogy with a form of BaCaSi, in space group Pnma too but with its atoms arranged differently.", "At its size, the gap in r²SCAN is typically 20 to 40% too narrow, by our tests, and can be under half the real one."]}, "run_times": {"this_property": ["HSE06 single point (12 atoms, 24 k-points): 21 s on 16 vCPUs (Intel Xeon).", "HSE06 DFPT permittivity and Born charges with their ground state (12 atoms, 24 k-points): 16 min on 32 vCPUs (Intel Xeon).", "r²SCAN DFPT permittivity and Born charges with their ground state (12 atoms, 24 k-points): 1.9 min on 16 vCPUs (Intel Xeon).", "r²SCAN DFPT permittivity and Born charges with their ground state (12 atoms, 90 k-points, further k-points of its own for the field's response): 64 s on 16 vCPUs (AMD EPYC).", "Together these used 9.2 vCPU-hours."]}}